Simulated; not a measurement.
{"formula": "Li2TlYBr6", "space_group": "R3", "property": "spin–orbit splittings at the band edges", "method": {"name": "r²SCAN with spin–orbit coupling", "program": "dft", "known_error": "In our tests on 11 semiconductors with no atom heavier than tellurium, r²SCAN's split-off energies were typically 5% under the measured ones (in Carrier and Wei, arXiv:cond-mat/0403409), while its gaps are usually too narrow, and its spin splittings have had only one test against measurement (Sakano et al., arXiv:1205.3005)."}, "notes": ["The bands, and so the gap, were made self-consistent with spin–orbit coupling, with no atom moved.", "Coordinates of k are in the reciprocal axes of the conventional cell.", "The remaining notes are on the crystal's structure and ground state.", "The gap of a halide in r²SCAN+rVV10 is typically 25 to 35% too narrow, by our tests.", "With spin–orbit coupling a gap in r²SCAN+rVV10 is usually too narrow, so it needn't be nearer the real one than the gap without."], "structure": {"cell": {"a": 7.167, "c": 19.406}, "sites": [["Li", "3a", 0, 0, 0], ["Li", "3a", 0, 0, 0.4882], ["Tl", "3a", 0, 0, 0.2087], ["Y", "3a", 0, 0, 0.6814], ["Br", "9b", 0.0043, 0.5783, 0.2531], ["Br", "9b", 0.0141, 0.3359, 0.0823]], "relaxed_in": "r²SCAN+rVV10", "starting_structure": "a calculated one from the Alexandria database"}, "values": {"r²SCAN_gap_without_the_coupling_eV": 4.06, "r²SCAN_gap_with_the_coupling_eV": 3.78, "valence_top_at": "near k = (0.13, 0.04, 1.33)", "conduction_bottom_at": "near k = (0.17, 0.24, 1.16)", "valence_spin_splitting_meV": 17, "conduction_spin_splitting_meV": 280}, "ground_state": {"method": "r²SCAN+rVV10", "program": "dft", "energy_above_hull_meV_per_atom": 43, "magnetic_order": "none"}, "notes_on_the_results": {"notes": ["Without the coupling, neither edge is a threefold level that lies clear of the other bands, so no split-off energy is given.", "Spins at the valence edge: the band's two branches lie 17 meV apart. The edge lies 0.161 Å⁻¹ from the zone-boundary point k = (0, 0, 1.5), where time reversal makes them meet, and 25 meV higher than the band there. That is more than the splitting, so the edge has been moved by something else, and no linear coefficient describes it. Close to that point the band's branches part by 2αk, with α of 0.11 eV Å across [0 0 1] and next to nothing along it, which doesn't count as the edge's.", "Spins at the conduction edge: the band's two branches lie 276 meV apart. The edge is a valley away from the k-points at which time reversal makes them meet, so it has no linear coefficient. Of such points the band comes nearest to the edge at the zone-boundary point k = (0.5, 0, 0.5), 98 meV higher, near which its branches part by 2αk, with α of 0.57 eV Å roughly along [2 −3 −1], 0.23 roughly along [1 1 0], and next to nothing at right angles to both."]}, "run_times": {"this_property": ["r²SCAN single point, 2 runs (10 atoms): 10 s (50 k-points) and 19 s (162 k-points) on 4 vCPUs (Intel Xeon).", "r²SCAN single point with band energies, 3 runs (10 atoms, 50 k-points): from 25 s (bands at 42 k-points) to 25 s (bands at 45 k-points) on 4 vCPUs (Intel Xeon), summing to 75 s.", "r²SCAN+SOC single point with band energies (10 atoms, 50 k-points, with a search for the band edges over many further k-points): 11 s on 16 vCPUs (AMD EPYC).", "Together these used 9.9 vCPU-minutes."]}}